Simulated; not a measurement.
{"formula": "CH6N8O5", "space_group": "P2_1/m", "property": "refractive index and optical absorption", "method": {"name": "r²SCAN+rVV10 by independent particles, moved to HSE06's gap, without excitons, local fields, phonons or spin–orbit coupling", "program": "dft", "known_error": "In our tests on three crystals of molecules or rare-gas atoms the refractive index was 6 to 9% too high, partly because their relaxed cells are denser than the measured ones."}, "notes": ["Local fields, which are strong in a molecule or a molecular ion, would lower the index most along its bonds, and can halve the birefringence, though they hardly changed a carbonate's.", "The onsets rest on HSE06's gap, which is too narrow in such crystals, and leave out excitons, which lower a real edge and so take back much of that error, or reverse it. In our two tests, that gap lay 0.3 and 0.4 eV above the measured edge of absorption.", "Coordinates of k are in the reciprocal axes of the conventional cell.", "The remaining notes are on the crystal's structure and ground state.", "In a crystal of molecules, the gap in r²SCAN+rVV10 was typically 35 to 45% narrower than by G₀W₀ in our tests."], "structure": {"cell": {"a": 7.184, "b": 5.739, "c": 9.818, "beta": 110.46}, "sites": [["C", "2e", 0.094, 0.25, 0.1512], ["H", "2e", 0.034, 0.25, 0.7571], ["H", "2e", 0.2034, 0.25, 0.3713], ["H", "2e", 0.2539, 0.25, 0.0203], ["H", "2e", 0.2512, 0.25, 0.7635], ["H", "2e", 0.3965, 0.25, 0.2086], ["H", "2e", 0.9446, 0.25, 0.2943], ["O", "2e", 0.1698, 0.25, 0.8242], ["O", "2e", 0.3687, 0.25, 0.6057], ["O", "2e", 0.6893, 0.25, 0.7138], ["O", "2e", 0.6927, 0.25, 0.3113], ["O", "2e", 0.8822, 0.25, 0.5377], ["N", "2e", 0.0792, 0.25, 0.2809], ["N", "2e", 0.2626, 0.25, 0.1267], ["N", "2e", 0.5387, 0.25, 0.4637], ["N", "2e", 0.5414, 0.25, 0.6042], ["N", "2e", 0.5977, 0.25, 0.0094], ["N", "2e", 0.7173, 0.25, 0.4437], ["N", "2e", 0.7613, 0.25, 0.0291], ["N", "2e", 0.9306, 0.25, 0.0241]], "relaxed_in": "r²SCAN+rVV10", "starting_structure": "a measured one from the Crystallography Open Database"}, "values": {"refractive_index_at_long_wavelengths": 1.75, "electronic_permittivity": 3.05, "refractive_index_at_589_nm": 1.79, "refractive_index_at_589_nm_by_polarisation": {"along b": 1.43, "perpendicular to the ab plane": 1.81, "along a": 2.08}, "birefringence_at_long_wavelengths": 0.594, "birefringence_at_589_nm": 0.653, "abbe_number": 24, "onset_of_direct_absorption_at_1_per_μm_eV": 4.64, "onset_above_band_gap_eV": 0.04, "onset_of_direct_absorption_at_10_per_μm_eV": 4.73, "direct_absorption_at_589_nm_per_μm": 0, "efficiency_of_an_ideal_solar_cell_0.5_μm_thick_by_direct_absorption_percent": 0.0}, "ground_state": {"method": "r²SCAN+rVV10", "program": "dft", "energy_above_hull_meV_per_atom": 498, "magnetic_order": "none"}, "notes_on_the_results": {"notes": ["Every transition is moved up by 1.08 eV, which makes the least direct gap 4.61 eV, as in HSE06. That is also its band gap.", "The transition across r²SCAN+rVV10's least direct gap, at the zone-boundary point k = (0, 0, 0.5), is forbidden or nearly so: its Kane energy 2|p|²/m is under 0.01 eV. The first transition at that point whose mean Kane energy is 1 eV or more lies 0.19 eV higher.", "The polarisations' onsets lie close together: their spread, from where one reaches 1 per μm to where all do, is 0.05 eV.", "Up to 12 eV, the mean ε₂, smoothed by 0.1 eV, has 6 peaks, of which the lowest in energy and the most prominent are 3.2 at 5.3 eV, 5.6 at 5.9 eV, 3.0 at 7.3 eV and 2.3 at 7.9 eV."]}, "run_times": {"this_property": ["HSE06 single point with band energies (40 atoms, 12 k-points, bands at 7 k-points): 21 s on 16 vCPUs (AMD EPYC).", "r²SCAN+rVV10 single point with independent-particle optics (40 atoms, 48 k-points, 174 bands, k·p interpolation between the k-points): 28 s on 16 vCPUs (AMD EPYC).", "r²SCAN+rVV10 single point with independent-particle optics (40 atoms, 48 k-points, 1 k-point for the optics, 60 empty bands): 20 s on 16 vCPUs (AMD EPYC).", "Together these used 18 vCPU-minutes."]}}